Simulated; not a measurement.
{"formula": "NiTe2", "space_group": "Pa-3", "property": "surface energy and work function", "of": {"face": "(2 1 0)", "termination": "half a plane of Ni, with 2 Te at 1.09 Å beneath it as cut"}, "method": {"name": "r²SCAN on a slab", "program": "dft"}, "notes": ["The cut leaves half of one plane on each side, and a face that ends in a whole plane can have very different values.", "The cut breaks 10.7 Ni–Te (2.67 to 2.69 Å) and 2.1 Te–Te (2.85 Å) bonds per nm², for the two new faces together.", "The slab is bare and stoichiometric. A learned potential (PET-OMat) chose its cut and starting positions, from which r²SCAN relaxed it.", "The values leave out spin–orbit coupling.", "The remaining notes are on the crystal's structure and ground state.", "A real form can lie above another if it is made at high pressure or temperature. DFT can also misrank two forms, as r²SCAN puts rutile above anatase, and hcp Co above bcc."], "caution": "Some of these results are doubtful; see the notes after them.", "structure": {"cell": {"a": 6.47}, "sites": [["Ni", "4a", 0, 0, 0], ["Te", "8c", 0.3726, 0.3726, 0.3726]], "relaxed_in": "r²SCAN", "starting_structure": "a calculated one from the Materials Project", "slab": {"atoms": 48, "thickness_A": 11.6, "surface_cell": {"a": 6.45, "b": 14.51, "gamma": 90.0}}}, "values": {"surface_energy_J_per_m2": null, "work_function_eV": null}, "ground_state": {"method": "r²SCAN", "program": "dft", "energy_above_hull_meV_per_atom": 63, "magnetic_order": "antiferromagnetic"}, "notes_on_the_results": {"notes": ["The slab, or the cell that it's set against, may not have kept the crystal's state of spins and orbitals. So its figures are unreliable, and none is given as a value.", "The remaining notes are on the crystal's structure and ground state.", "The crystal lies 63 meV per atom above another structure of this formula, a measured one (COD 1539163) in space group P-3m1.", "Only some starts reach its moments, and DFT often gives such a metal moments that the real one lacks, so this one's may not be real.", "In its magnetic order, a distortion strains the crystal by up to 0.5%, which is averaged out in the structure that is given."], "on_the_method": {"known_error": "None applies, since it gives no value."}}, "run_times": {"this_property": ["The learned potential PET-OMat, first guess at the structure, which DFT may not use (12 atoms): 8 s on 4 vCPUs (Intel Xeon).", "The learned potential PET-OMat, screening and relaxations of candidate slabs, 3 runs (at most 96 atoms): from 83 s (1 face) to 2.7 min (8 faces) on 16 vCPUs, summing to 5.7 min.", "r²SCAN relaxation in a fixed cell, 11 runs (spin-polarised, cell with vacuum): from 4.2 min (24 atoms, 36 k-points, 5 steps) to 13 min (24 atoms, 36 k-points, 10 steps) on 16 vCPUs, summing to 91 min.", "r²SCAN single point, 9 runs (spin-polarised): from 51 s (12 atoms, 891 k-points) to 11 min (36 atoms, 54 k-points, cell with vacuum) on 16 vCPUs, summing to 34 min.", "Together these used 35 vCPU-hours.", "These runs were for 6 cuts of its faces together."]}}